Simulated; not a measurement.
{"material": "amorphous Co₆₉Y₂₄B₇", "nominal_atomic_percent": {"B": 7.0, "Co": 69.0, "Y": 24.0}, "how_its_cells_were_made": "The learned potential PET-OMat-S 1.0 cooled 4 melts of about 100 atoms (starting temperature 3300 to 3600 K) at 90 to 99 K/ps, with its pressure corrected to DFT's, to 45% of their starting temperature, and then to 300 K in a few ps. VASP, in r²SCAN at one k-point, with collinear spin from a ferromagnetic start, then relaxed each glass's atoms and volume at 0 K. So fast a quench leaves more disorder than a real glass has, and the composition may really crystallise or unmix.", "cell": "Number 2 of 4. One cell's values scatter about the glass's.", "atoms_in_the_cell": {"B": 7, "Co": 69, "Y": 24}, "structure": {"method": "A learned potential's quench, relaxed in r²SCAN by VASP.", "cubic_cell_side_angstrom": 11.488, "positions_angstrom": {"B": [[9.32, 6.97, 9.18], [8.3, 7.42, 5.37], [8.88, 0.84, 7.99], [2.35, 7.46, 0.56], [6.0, 2.03, 8.64], [10.31, 7.4, 2.11], [0.04, 3.61, 0.51]], "Co": [[4.8, 6.11, 5.27], [4.58, 8.19, 4.0], [7.01, 5.77, 5.94], [9.04, 8.07, 3.57], [7.73, 6.41, 10.45], [10.67, 11.48, 7.52], [8.62, 11.38, 6.25], [1.25, 10.88, 6.88], [4.69, 9.71, 10.92], [7.04, 10.05, 10.36], [2.5, 9.62, 0.63], [6.91, 0.93, 5.12], [9.0, 10.44, 8.85], [10.96, 3.14, 2.43], [0.46, 8.0, 0.93], [4.9, 11.2, 5.07], [4.24, 6.15, 2.99], [1.33, 7.57, 10.26], [3.25, 0.43, 6.55], [6.36, 8.02, 11.39], [8.99, 8.59, 10.77], [9.93, 9.31, 1.55], [3.69, 7.6, 10.5], [1.57, 0.4, 1.56], [10.51, 7.41, 5.42], [7.46, 2.12, 7.25], [5.92, 4.08, 7.28], [1.07, 1.36, 5.66], [2.37, 8.11, 2.59], [7.98, 8.37, 8.63], [4.02, 1.29, 8.51], [5.56, 2.48, 1.52], [3.79, 5.9, 0.7], [3.71, 3.94, 1.92], [8.98, 11.12, 11.18], [11.26, 6.24, 9.12], [9.45, 2.75, 8.43], [10.2, 1.01, 9.76], [8.39, 4.27, 6.96], [8.35, 7.49, 1.4], [5.69, 8.31, 9.06], [11.03, 3.61, 10.0], [6.89, 0.5, 0.54], [1.61, 2.87, 1.66], [5.25, 1.81, 6.5], [5.34, 0.2, 9.98], [0.09, 8.07, 3.43], [6.86, 6.78, 3.92], [0.56, 1.23, 3.41], [7.03, 6.08, 8.31], [6.53, 7.87, 6.67], [6.67, 0.97, 2.85], [4.53, 9.04, 6.13], [5.37, 5.92, 10.18], [7.65, 1.07, 9.56], [0.17, 1.7, 0.03], [4.31, 8.0, 1.31], [8.73, 9.08, 6.53], [6.98, 3.93, 9.39], [7.63, 9.81, 1.24], [6.29, 8.15, 2.26], [4.68, 4.02, 11.25], [3.01, 4.55, 4.13], [0.53, 10.09, 2.18], [6.02, 2.29, 10.77], [0.95, 3.37, 4.42], [9.1, 6.61, 7.09], [4.47, 3.44, 9.04], [9.18, 4.96, 9.08]], "Y": [[0.11, 10.32, 10.79], [10.72, 10.24, 4.86], [2.01, 7.03, 5.29], [10.26, 5.93, 0.04], [1.17, 5.58, 2.34], [9.45, 5.38, 3.84], [3.15, 3.54, 6.55], [4.81, 10.65, 2.01], [2.35, 10.21, 4.34], [7.14, 9.77, 4.32], [6.21, 3.6, 4.37], [9.79, 2.15, 5.45], [9.55, 0.52, 2.24], [6.54, 5.33, 1.31], [11.17, 8.56, 7.86], [1.12, 1.72, 8.56], [11.3, 4.79, 6.91], [2.03, 4.79, 10.39], [4.02, 6.49, 7.91], [3.43, 1.76, 3.67], [3.1, 9.89, 8.75], [8.77, 2.84, 0.01], [6.33, 10.81, 7.62], [3.33, 1.41, 11.34]]}}, "density": {"method": "The volume that VASP's r²SCAN gave after the learned potential's quench.", "known_error": "Against 31 measured amorphous metals it was 3% high on average, and its root-mean-square error in a change was 9%.", "g_per_cm3": 6.87}}